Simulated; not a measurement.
{"formula": "EuCuTeF", "space_group": "P4/nmm", "property": "electric field gradients and quadrupole couplings", "method": {"name": "r²SCAN", "program": "dft", "known_error": "In our tests on 74 crystals, none a known magnet or with a U, 83 quadrupole couplings lay typically 10% from the measured ones, but small ones can be far off, and in four salts with nearly degenerate d orbitals Fe's Mössbauer splittings were mostly 1.6 to 3 times too large."}, "notes": ["The gradients are for atoms at rest. Vzz is the tensor's principal value of largest size. A coupling is the size of eQVzz/h, for the isotope's tabulated quadrupole moment Q (Stone, IAEA, INDC(NDS)-0833, 2021).", "Spin–orbit coupling is left out, which can move the gradients at and beside Eu and Te. In our tests it moved some heavy elements' by next to nothing, and Bi's in Bi₂Se₃ by over half.", "We haven't compared a gradient at Eu with measurement, so the known error doesn't cover it.", "The gradients are those of the magnetic state, whose order, uneven filling of the orbitals or slight distortion can give a site a gradient or an asymmetry that the structure's symmetry forbids. Where it makes a site's atoms differ, the largest is given. An NQR line leaves out the hyperfine field of that order, which would split it.", "The remaining notes are on the crystal's structure and ground state.", "r²SCAN can make the volume of a compound of divalent Eu 5% too small.", "r²SCAN puts europium's filled 4f states too high, so the real gap may be much wider than r²SCAN's.", "With spin–orbit coupling a gap in r²SCAN is usually too narrow, so it needn't be nearer the real one than the gap without.", "r²SCAN can choose the wrong magnetic order, or give one to a crystal that really has none."], "caution": "The crystal's structure or ground state is in some doubt; see the notes after the results.", "structure": {"origin_choice": 2, "cell": {"a": 4.205, "c": 9.148}, "sites": [["Eu", "2c", 0.25, 0.25, 0.3493], ["Cu", "2a", 0.75, 0.25, 0], ["Te", "2c", 0.25, 0.25, 0.8232], ["F", "2b", 0.75, 0.25, 0.5]], "relaxed_in": "r²SCAN", "starting_structure": "a calculated one from the Materials Project"}, "values": {"sites": {"Eu": {"Vzz_1e21_V_per_m2": 5.44, "asymmetry": 0.0, "isotope": "151Eu", "quadrupole_coupling_size_MHz": 119, "highest_NQR_line_MHz": 35.6}, "Cu": {"Vzz_1e21_V_per_m2": -0.49, "asymmetry": 0.0, "Vzz_axis": "along c", "isotope": "63Cu", "quadrupole_coupling_size_MHz": 2.62, "highest_NQR_line_MHz": 1.31}, "Te": {"Vzz_1e21_V_per_m2": 2.69, "asymmetry": 0.0}, "F": {"Vzz_1e21_V_per_m2": -0.064, "asymmetry": 0.0}}}, "ground_state": {"method": "r²SCAN", "program": "dft", "energy_above_hull_meV_per_atom": 37, "magnetic_order": "ferromagnetic", "kind_of_order_is_decided_in_this_method": false}, "notes_on_the_results": {"notes": ["By Löwdin's projections, Cu's d orbitals hold 9.86 electrons, and dxy + dx²−y² − (dxz + dyz)/2 − dz² is +0.01, with z along the axis of Vzz. These counts move charge from anions to cations, so they compare only between sites with like neighbours, and to about 0.03 electron. A positive imbalance makes Vzz more positive, but uneven p orbitals, which aren't counted, often outweigh it.", "The remaining notes are on the crystal's structure and ground state.", "Going by its formulas, the lowest mixture of competing phases holds more trivalent Eu than the crystal does. r²SCAN binds that ion too weakly, and so puts the crystal too low against that mixture.", "The magnetic order is undecided, since the lowest states are too close to rank with confidence.", "The gap depends on the order: in r²SCAN and on the same k-points, another state, with opposed spins and no net moment, has a gap that is 0.06 eV wider."]}, "run_times": {"this_property": ["r²SCAN single point with electric field gradients (8 atoms, 256 k-points, spin-polarised): 45 s on 4 vCPUs (AMD EPYC).", "r²SCAN single point (8 atoms, 256 k-points, spin-polarised): 50 s on 4 vCPUs (AMD EPYC).", "Together these used 6.3 vCPU-minutes."]}}